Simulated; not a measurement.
{"what": "The passage of one Ru atom through monolayer InSe with no defect.", "series": ["Metals through monolayer InSe with no defect (the metal changes)", "Ru through openings in monolayer InSe (the opening changes)", "Ru through sheets with no defect (the sheet changes)"], "method": "Plane-wave PAW DFT in our DFT code, with a smooth cutoff about 450 eV, Gaussian smearing of 0.01 eV, a dipole correction and a search for lower electronic states at each minimum and top. Structures, and every value that names no other method, are from r²SCAN+rVV10 on Γ alone, at its own lattice constant. The values of HSE06+rVV10, rev-vdW-DF2, RPBE are single points at those structures, and not their own minima or saddles. HSE06's rVV10 has our DFT code's own fitted damping. RPBE has no dispersion. Each value under energies includes the change that r²SCAN+rVV10 gave on a Γ-centred 3×3 k-mesh. The periodic cell is neutral, with one guest, and the sheet free-standing, with no substrate, metal film or field. Energies are static, with no zero-point or thermal terms, and with collinear spin and no spin–orbit coupling.", "search": "The learned potential PET-MAD-S 1.6 proposed the structures: it dropped the atom on up to ten spots of each face (or of one, where they're alike) and put it at 16 random places in the sheet, all within 2.9 Å of the cell's middle, and relaxed 3 ways through, of which 2 had their minima relaxed in DFT. The minima and tops given here were then relaxed in r²SCAN+rVV10, with every atom free and the cell fixed, the tops by a climbing elastic band. The atom was also dropped on any of the usual sites that those lacked in r²SCAN+rVV10 itself. The path is the lowest over all those hops, which may be joined through copies by symmetry. Hops that looked far lower than the highest weren't climbed. No search was made for a path on which one of the sheet's atoms goes on in the guest's place, so a lower route may exist. Bands were split at their relaxed dips, which then count as stops.", "lab_check": "The barriers are unchecked, as we found no measured one for a metal's passage through a known opening. Against related measurements, mostly on supported sheets or bulk crystals, r²SCAN+rVV10 missed two of our marks. Taking a top under the free atom's energy plus 0.3 eV as passable, it gave 4 of 5 reported outcomes (3 of them inferred with DFT's help), but not the only one that was blocked, Au at bilayer silica. For K on graphene it gave a binding 46% (0.46 eV) stronger, and a height just over 7% lower, than those on graphite, against marks of 25% and 7%. It met our marks on 6 bond lengths in graphene's holes (1.2% off on average; 4 are EXAFS fits of N-doped carbon powders) and on adatoms' sites and magnetism (5 of 6 right, but not Co's site).", "known_errors": "The search can miss a lower path or minimum. A second one, with other random starts and twice the effort, moved 5 of 58 random cases' barriers by over 0.1 eV: one down by 0.4 eV (53%), and four up by 8 to 14%. Another learned potential led DFT to a barrier over 0.1 eV lower in 2 of 27 (by 4 to 5%), and to such a deeper minimum in 1 of 28 (by 7% of its binding). Cells about twice as large moved 10 barriers by 0.05 eV on average (1.5% of their mean, but 45% of the smallest), and their binding energies by up to 7%, though the cases that depend most on the k-mesh weren't among them. In 4 cases VASP, on the same structures, differed by up to 0.02 eV in the barrier (at most 8%) and up to 0.13 eV in the binding energy (29% of that one).", "definitions": "A minimum counts if the guest has pulled none of the sheet's atoms from its place, or else only where no other was found. A landing is the lowest such one that an atom dropped from that side relaxed into, which can lie within the sheet, or at which the proposed paths stopped at over 3.2 Å from the middle on that side, if the way from there has the same top. A barrier is the path's top over that landing, so it leaves out the energy to get away again afterwards. The binding energy is the free atom's and the empty sheet's, less that of the deepest minimum that counts, which needn't lie on the path. A height is over the sheet's middle plane, as that lies about the atom. The solid metal is hcp Ru. An atom is out of its place if it has lost over half of its bonds or, except at a landing, if the guest has taken its site. Such exchanges weren't searched for, and can lie much deeper. Where the atom slides on from such a landing, over humps of under 0.1 eV, to a minimum that still lies over 0.2 Å on its side, that is the landing instead.", "empty_sheet": {"cell": "In32Se32", "unstrained_lattice_constant_A": 4.007, "faces_are_alike": true, "widest_straight_channel_radius_to_the_nuclei_A": 2.31, "cell_moment_muB": {"r²SCAN+rVV10": 0.0, "HSE06+rVV10": 0.0, "rev-vdW-DF2": 0.0, "RPBE": 0.0}, "highest_filled_and_lowest_empty_level_from_the_upper_vacuum_eV": {"r²SCAN+rVV10": [-6.32, -4.19], "HSE06+rVV10": [-6.59, -4.11]}}, "free_atom_moment_muB": {"r²SCAN+rVV10": 4.0, "HSE06+rVV10": 4.0, "rev-vdW-DF2": 4.0, "RPBE": 4.0}, "outcome": "From above the atom can stop at a height of 4.1 Å, but a way that never rises more than 0.1 eV above that leads on to a minimum that is 1.70 eV lower, in r²SCAN+rVV10 on the coarser k-mesh, if the spin changes freely. So that minimum is taken as the landing. A trap lies on the path, out of which the atom has to climb about 1.4 eV in r²SCAN+rVV10, more than the barrier from above.", "energies": {"barrier_from_above_eV": {"r²SCAN+rVV10": 0.83, "HSE06+rVV10": 0.75, "rev-vdW-DF2": 0.77, "RPBE": 0.94}, "binding_energy_eV": {"r²SCAN+rVV10": 4.61, "HSE06+rVV10": 4.42, "rev-vdW-DF2": 5.0, "RPBE": 3.87}, "top_over_the_free_atom_eV": {"r²SCAN+rVV10": -2.44, "HSE06+rVV10": -2.17, "rev-vdW-DF2": -2.96, "RPBE": -1.88}, "top_over_the_deepest_minimum_eV": {"r²SCAN+rVV10": 2.17, "HSE06+rVV10": 2.24, "rev-vdW-DF2": 2.03, "RPBE": 1.99}, "deepest_minimum_over_the_solid_metal_eV": {"r²SCAN+rVV10": 2.06}, "top_over_the_solid_metal_eV": {"r²SCAN+rVV10": 4.23}}, "agreement": {"barrier_from_above": "The 4 functionals span 0.19 eV (23% of r²SCAN+rVV10's value), and agree on the sign.", "binding_energy": "The 4 functionals span 1.13 eV (25% of r²SCAN+rVV10's value), and agree on the sign.", "top_over_the_free_atom": "The 4 functionals span 1.08 eV (44% of r²SCAN+rVV10's value), and agree on the sign."}, "landing_from_above": {"height_A": 2.79, "nearest_neighbours_A": {"Se": [2.5, 2.5, 2.5], "In": [2.68, 2.68, 2.68]}, "guest_hirshfeld_moment_muB": 1.53, "guest_bader_charge_e": 0.05, "largest_move_of_a_sheet_atom_A": 0.37, "cell_moment_muB": {"r²SCAN+rVV10": 2.0, "HSE06+rVV10": 2.0, "rev-vdW-DF2": 2.0, "RPBE": 2.0}, "highest_filled_and_lowest_empty_level_from_the_upper_vacuum_eV": {"r²SCAN+rVV10": [-5.72, -4.43], "HSE06+rVV10": [-6.11, -4.19]}}, "deepest_minimum": {"height_A": -0.0, "nearest_neighbours_A": {"In": [2.71, 2.71, 2.71, 2.71, 2.71, 2.71], "Se": [2.78, 2.78]}, "guest_hirshfeld_moment_muB": 0.0, "guest_bader_charge_e": -0.53, "largest_move_of_a_sheet_atom_A": 0.12, "cell_moment_muB": {"r²SCAN+rVV10": 0.0, "HSE06+rVV10": 0.0, "rev-vdW-DF2": 0.0, "RPBE": 0.0}, "highest_filled_and_lowest_empty_level_from_the_upper_vacuum_eV": {"r²SCAN+rVV10": [-5.58, -4.6], "HSE06+rVV10": [-5.98, -4.32]}}, "top_of_the_path": {"height_A": 1.89, "nearest_neighbours_A": {"Se": [2.41, 2.56, 2.76], "In": [2.46, 2.71, 2.92]}, "guest_hirshfeld_moment_muB": 1.35, "guest_bader_charge_e": 0.0, "sheet_bonds_opened": ["In–Se from 2.64 to 3.20 Å"], "largest_move_of_a_sheet_atom_A": 0.74, "cell_moment_muB": {"r²SCAN+rVV10": 2.0, "HSE06+rVV10": 2.0, "rev-vdW-DF2": 2.0, "RPBE": 2.0}, "highest_filled_and_lowest_empty_level_from_the_upper_vacuum_eV": {"r²SCAN+rVV10": [-5.44, -4.67], "HSE06+rVV10": [-5.72, -4.35]}, "energy_of_bending_the_sheet_alone_eV": 1.83}, "path": {"about": "From above to below, in r²SCAN+rVV10, without the finer mesh. Energies count from the landing from above, and the images' include the smearing's entropy.", "steps": [{"minimum_eV": 0.0, "height_A": 2.79, "nearest_neighbours_A": {"Se": [2.5, 2.5, 2.5], "In": [2.68, 2.68, 2.68]}}, {"hop": "climbed", "top_eV": 0.78, "images_height_A": [2.78, 2.52, 1.89, 1.47, 1.39, 0.87, 0.46], "images_eV": [0.0, 0.31, 0.78, 0.26, 0.31, 0.06, -0.32], "images_cell_moment_muB": [2.0, 2.0, 2.0, 0.0, 0.0, 2.0, 2.0]}, {"minimum_eV": -0.32, "height_A": 0.46, "nearest_neighbours_A": {"In": [2.63, 2.63, 2.63, 2.78, 2.78, 2.78]}}, {"hop": "climbed", "top_eV": -0.24, "images_height_A": [0.46, 0.46, 0.43, 0.4, 0.33, 0.2, 0.1, 0.0], "images_eV": [-0.32, -0.32, -0.24, -0.42, -0.52, -0.56, -0.6, -0.63], "images_cell_moment_muB": [2.0, 2.0, 2.0, 0.0, 0.0, 0.0, 0.0, 0.0]}, {"minimum_eV": -0.63, "height_A": 0.0, "nearest_neighbours_A": {"In": [2.67, 2.67, 2.67, 2.67, 2.69, 2.69]}}, {"hop": "a copy of another by symmetry", "top_eV": -0.24, "images_height_A": [-0.0, -0.1, -0.2, -0.33, -0.4, -0.43, -0.46, -0.46], "images_eV": [-0.63, -0.6, -0.56, -0.52, -0.42, -0.24, -0.32, -0.32], "images_cell_moment_muB": [0.0, 0.0, 0.0, 0.0, 0.0, 2.0, 2.0, 2.0]}, {"minimum_eV": -0.32, "height_A": -0.46, "nearest_neighbours_A": {"In": [2.63, 2.63, 2.63, 2.78, 2.78, 2.78]}}, {"hop": "climbed", "top_eV": 0.78, "images_height_A": [-0.46, -0.76, -1.33, -1.52, -1.89, -2.54, -2.78], "images_eV": [-0.32, -0.03, 0.36, 0.21, 0.78, 0.33, 0.0], "images_cell_moment_muB": [2.0, 2.0, 0.0, 0.0, 2.0, 2.0, 2.0]}, {"minimum_eV": 0.0, "height_A": -2.78, "nearest_neighbours_A": {"Se": [2.5, 2.5, 2.5], "In": [2.68, 2.68, 2.68]}}]}, "structures": {"about": "Cartesian positions in Å, from r²SCAN+rVV10, of the guest and of 24 of the sheet's atoms about its way.", "cell": [[16.03, 0.0, 0.0], [-8.015, 13.882, 0.0], [0.0, 0.0, 19.0]], "empty": ["In 0.00 2.31 1.39", "In 0.00 2.31 -1.39", "Se 2.00 1.16 2.67", "Se 2.00 1.16 -2.67", "Se 0.00 4.63 2.67", "Se 0.00 4.63 -2.67", "In 2.00 -1.16 1.39", "In 2.00 -1.16 -1.39", "Se 4.01 -2.31 2.67", "Se 4.01 -2.31 -2.67", "In 4.01 2.31 1.39", "In 4.01 2.31 -1.39", "Se -4.01 -2.31 2.67", "Se -4.01 -2.31 -2.67", "In -4.01 2.31 1.39", "In -4.01 2.31 -1.39", "Se -2.00 1.16 2.67", "Se -2.00 1.16 -2.67", "In 0.00 -4.63 1.39", "In 0.00 -4.63 -1.39", "In -2.00 -1.16 1.39", "In -2.00 -1.16 -1.39", "Se 0.00 -2.31 2.67", "Se 0.00 -2.31 -2.67"], "landing_from_above": ["Ru 0.00 0.00 2.84", "In 0.00 2.25 1.38", "In 0.00 2.33 -1.42", "Se 2.16 1.25 2.99", "Se 1.99 1.15 -2.70", "Se 0.00 4.58 2.64", "Se 0.00 4.64 -2.69", "In 1.94 -1.12 1.38", "In 2.01 -1.16 -1.42", "Se 3.97 -2.29 2.64", "Se 4.02 -2.32 -2.69", "In 3.98 2.30 1.37", "In 3.99 2.30 -1.42", "Se -3.97 -2.29 2.64", "Se -4.02 -2.32 -2.69", "In -3.98 2.30 1.37", "In -3.99 2.30 -1.42", "Se -2.16 1.25 2.99", "Se -1.99 1.15 -2.70", "In 0.00 -4.60 1.37", "In 0.00 -4.61 -1.42", "In -1.94 -1.12 1.38", "In -2.01 -1.16 -1.42", "Se 0.00 -2.49 2.99", "Se 0.00 -2.30 -2.70"], "deepest_minimum": ["Ru -2.00 1.16 0.00", "In -0.01 2.30 1.44", "In -0.01 2.30 -1.44", "Se 2.02 1.16 2.67", "Se 2.02 1.16 -2.67", "Se 0.01 4.63 2.67", "Se 0.01 4.64 -2.67", "In 1.99 -1.15 1.39", "In 1.99 -1.15 -1.39", "Se 4.00 -2.31 2.66", "Se 4.00 -2.31 -2.66", "In 4.01 2.32 1.39", "In 4.01 2.32 -1.39", "Se -4.01 -2.33 2.67", "Se -4.01 -2.33 -2.68", "In -3.99 2.30 1.44", "In -3.99 2.30 -1.45", "Se -2.00 1.16 2.78", "Se -2.00 1.16 -2.78", "In 0.00 -4.64 1.39", "In 0.00 -4.64 -1.39", "In -2.00 -1.14 1.45", "In -2.01 -1.14 -1.45", "Se 0.00 -2.33 2.67", "Se 0.00 -2.33 -2.67"], "top_of_the_path": ["Ru 0.16 0.43 1.98", "In -0.01 2.89 1.86", "In 0.03 2.05 -0.95", "Se 2.32 0.96 2.90", "Se 1.96 1.14 -2.57", "Se -0.03 5.13 2.93", "Se 0.01 4.41 -2.42", "In 2.10 -1.27 1.16", "In 2.09 -1.30 -1.60", "Se 4.00 -2.32 2.62", "Se 4.11 -2.40 -2.88", "In 4.01 2.34 1.44", "In 4.00 2.28 -1.35", "Se -4.06 -2.35 2.67", "Se -4.06 -2.36 -2.77", "In -4.00 2.33 1.40", "In -3.99 2.29 -1.38", "Se -2.20 1.00 2.79", "Se -1.93 1.15 -2.55", "In 0.00 -4.58 1.31", "In -0.01 -4.65 -1.48", "In -2.15 -1.21 1.29", "In -2.05 -1.24 -1.48", "Se -0.04 -2.25 2.61", "Se -0.03 -2.35 -2.78"]}, "run_times": ["relaxation with r²SCAN+rVV10 in our DFT code (4 atoms): 9 s on 8 vCPUs (AMD EPYC).", "starting structures, relaxed by the learned potential PET-MAD-S 1.6 (64 atoms): 29 s on 4 vCPUs (AMD EPYC).", "r²SCAN+rVV10 relaxations in our DFT code, with searches for lower electronic states, 18 runs (64 to 65 atoms): 48 to 779 s each on 16 vCPUs (AMD EPYC).", "a search for resting places and paths, by the learned potential PET-MAD-S 1.6 (65 atoms): 348 s on 8 vCPUs (AMD EPYC).", "r²SCAN+rVV10 climbing elastic band in our DFT code, with a search for lower electronic states at its top, 11 runs (65 atoms): 682 to 3,111 s each on 16 vCPUs (AMD EPYC, Intel Xeon 6975P-C, Intel Xeon Platinum 8488C).", "single points in our DFT code, with searches for lower electronic states, by r²SCAN+rVV10, rev-vdW-DF2, RPBE, 6 runs (1 to 65 atoms): 30 to 1,297 s each on 16 vCPUs (AMD EPYC, Intel Xeon 6975P-C, Intel Xeon Platinum 8488C).", "HSE06+rVV10 single point in our DFT code, started from r²SCAN+rVV10's, with searches for lower electronic states, 3 runs (65 atoms): 29 to 37 s each on one H100.", "HSE06+rVV10 single point in our DFT code, started from r²SCAN+rVV10's, with searches for lower electronic states, 3 runs (1 to 65 atoms): 26 to 70 s each on one H200.", "single points in our DFT code, with searches for lower electronic states, by r²SCAN+rVV10 (64 atoms): 59 s on 16 vCPUs (Intel Xeon 6975P-C).", "r²SCAN+rVV10 relaxation of the solid metal in our DFT code (2 atoms): 10 s on 8 vCPUs (AMD EPYC)."]}